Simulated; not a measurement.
{"formula": "K4HfO4", "space_group": "P-1", "property": "effective masses", "method": {"name": "r²SCAN without spin–orbit coupling or phonons, as the bare bands' conductivity masses, averaged over each edge's carriers at 300 K", "program": "The DFT code and BoltzTraP2 26.3.1", "known_error": "We have no test on bands as narrow as its holes', whose masses depend strongly on the functional, and whose real carriers often hop as small polarons, while in our tests the electrons' masses of 12 semiconductors were 8% off HSE06's."}, "notes": ["A carrier's mass is the harmonic mean over directions.", "The distance to the next band is the least at one k-point, among the states within 0.1 eV of the edge.", "A density-of-states mass gives the effective density of states at 300 K, and can lie under the conductivity mass where a band isn't parabolic.", "Coordinates of k are in the reciprocal axes of the conventional cell.", "The remaining notes are on the crystal's structure and ground state.", "The gap in r²SCAN is typically 20 to 30% too narrow, by our tests."], "values": {"electron_mass_mₑ": 0.54, "electron_masses_by_direction_mₑ": {"at 26° from the normal to the bc plane": 0.5, "at 21° from the normal to the ac plane": 0.54, "at 4° from [101]": 0.58}, "electron_density_of_states_mass_mₑ": 0.53, "effective_density_of_conduction_states_at_300_K_per_cm3": 9.7e+18, "conduction_bottom_at": "Γ", "distance_to_the_next_conduction_band_eV": 1.26, "hole_mass_mₑ": 14, "hole_masses_by_direction_mₑ": {"at 9° from the normal to the ac plane": 10, "at 21° from a": 12, "at 8° from [10−1]": 27}, "hole_density_of_states_mass_mₑ": 10, "effective_density_of_valence_states_at_300_K_per_cm3": 7.9e+20, "valence_top_at": "zone-boundary point k = (0.5, 0.5, 0)", "distance_to_the_next_valence_band_eV": 0.01}, "structure": {"cell": {"a": 6.534, "b": 6.528, "c": 9.774, "alpha": 71.92, "beta": 80.25, "gamma": 67.09}, "sites": [["K", "2i", 0.2245, 0.4582, 0.114], ["K", "2i", 0.2391, 0.2603, 0.523], ["K", "2i", 0.2656, 0.9059, 0.329], ["K", "2i", 0.2724, 0.0145, 0.941], ["Hf", "2i", 0.2791, 0.6548, 0.7449], ["O", "2i", 0.0371, 0.7924, 0.8746], ["O", "2i", 0.145, 0.6565, 0.5799], ["O", "2i", 0.4584, 0.3443, 0.8557], ["O", "2i", 0.466, 0.8439, 0.6933]], "relaxed_in": "r²SCAN", "starting_structure": "a calculated one from the Materials Project"}, "ground_state": {"method": "r²SCAN", "program": "dft", "energy_above_hull_meV_per_atom": 0, "magnetic_order": "none"}, "run_times": {"this_property": ["r²SCAN single point with band energies, 5 runs (18 atoms, 32 k-points): from 19 s (bands at 261 k-points) to 52 s (bands at 299 k-points) on 16 vCPUs (Intel Xeon), summing to 3.1 min.", "BoltzTraP2, band interpolation and Boltzmann transport (18 atoms, 10 bands, 605 irreducible k-points): 10 s on 4 vCPUs (AMD EPYC).", "Together these used 50 vCPU-minutes."]}}